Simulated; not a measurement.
{"formula": "Fr2TlEuF6", "space_group": "Fm-3m", "property": "Mössbauer parameters", "of": {"nucleus": "151Eu"}, "method": {"name": "r²SCAN", "program": "dft", "known_error": "In our tests its isomer shifts missed 26 measured ones by 1.3 mm/s on average, of a range of 14."}, "notes": ["The parameters are for atoms at rest. Velocities are for the γ ray of 21.54 keV. The coupling is eQVzz, for the ground level's tabulated quadrupole moment Q of +903 mb (Stone, IAEA, INDC(NDS)-0833, 2021).", "The isomer shift is against EuF₃, from the density at the nucleus by a straight line that is fitted to the measured shifts of 26 sites. It spreads the shifts of Eu(II) about half as widely again as they are measured. For Eu(III) it has held only in oxides and a fluoride. Beside Cl and Br, r²SCAN left that ion partly divalent, and its shift 4 mm/s too low. We haven't compared this nucleus's calculated couplings with measured ones.", "Spin–orbit coupling is left out, which can move the gradients at and beside Tl and Eu. In our tests it moved some heavy elements' by next to nothing, and Bi's in Bi₂Se₃ by over half.", "The gradients are those of the magnetic state, whose order, uneven filling of the orbitals or slight distortion can give a site a gradient or an asymmetry that the structure's symmetry forbids.", "The line was fitted to shifts from −13.6 to +0.8 mm/s, so one outside that range may be further off.", "The remaining notes are on the crystal's structure and ground state.", "Nearly all the compounds of Fr from which the hull is built are copies of like elements' compounds, so a missing competing phase is likelier than usual.", "r²SCAN puts Eu's filled 4f levels too high, which narrows the gap of a compound of divalent Eu or closes it, and its volume can be 5% too small. It also binds trivalent Eu too weakly, by about 0.6 eV for each Eu atom beyond its usual error, in our test against measurement.", "Beside the open 4f shell of trivalent Ce, Eu or Yb, the gap in r²SCAN usually opens at the 4f levels, and was 4 to 8 times too narrow in our tests on five oxides.", "r²SCAN can choose the wrong magnetic order, or give one to a crystal that really has none."], "caution": "The crystal's structure or ground state is in some doubt; see the notes after the results.", "values": {"sites": {"Eu": {"isomer_shift_mm_per_s": 2.0, "quadrupole_coupling_mm_per_s": null}}}, "structure": {"cell": {"a": 9.778}, "sites": [["Fr", "8c", 0.25, 0.25, 0.25], ["Tl", "4a", 0, 0, 0], ["Eu", "4b", 0.5, 0.5, 0.5], ["F", "24e", 0.2725, 0, 0]], "relaxed_in": "r²SCAN", "starting_structure": "a guess, made by putting other elements into another crystal's structure, with its cell estimated from like compounds, by learned potentials and a fit to DFT's volumes"}, "ground_state": {"method": "r²SCAN", "program": "dft", "energy_above_hull_meV_per_atom": 0, "magnetic_order": "antiferromagnetic", "kind_of_order_is_decided_in_this_method": false}, "notes_on_the_results": {"notes": ["At Eu the calculation gives a quadrupole coupling eQVzz of +4.98 mm/s, from Vzz = +3.96 along ⟨111⟩ and η = 0.02, with Vzz in 10²¹ V/m².", "No quadrupole coupling is given as a value, since the f shell isn't half full, and this calculation can't be relied on for which of its orbitals are filled.", "No hyperfine field is given, since in our tests at Eu and Gd its contact part was 3 to 8 times the whole measured field.", "The structure's symmetry would allow no gradient at Eu, but the magnetic order, or a distortion too slight to be shown, breaks that symmetry.", "The remaining notes are on the crystal's structure and ground state.", "Its Eu has a moment of about 6 μB, which marks it as trivalent, or nearly so. The real trivalent ion has no moment in its ground state, since its orbital moment, which is left out here, cancels its spin. r²SCAN also puts its one empty majority-spin 4f level at or just above the Fermi level, which closes any real gap or makes it far too narrow.", "The magnetic order is undecided, since the lowest states are too close to rank with confidence.", "A distortion to a lower symmetry shifts atoms by up to 0.06 Å, which is averaged out in the structure that is given."]}, "run_times": {"this_property": ["r²SCAN single point with electric field gradients (20 atoms, 96 k-points, spin-polarised): 85 s on 16 vCPUs (Intel Xeon)."]}}